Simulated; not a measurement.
{"material": "amorphous Sn₆₀Ga₃₁W₉ oxide", "family": "amorphous oxide semiconductors", "design": {"base": "Sn", "second": "Ga", "second_percent": 31, "third": "W", "third_percent": 9, "fourth": null, "fourth_percent": 0}, "nominal_atomic_percent": {"Ga": 10.56, "O": 65.93, "Sn": 20.44, "W": 3.07}, "method": "One cell of this glass, which learned potentials quenched from the melt and DFT then relaxed. One cell's values scatter about the glass's. Springs kept the hot anions from pairing. So fast a quench leaves more disorder than a real glass has, and the composition may really crystallise or unmix. VASP then calculated the cells in r²SCAN+rVV10 at one k-point, without spin. A learned potential proposes how the ions follow a strain or a field, and directions in which it slides are pinned. That can leave one cell's modulus a fifth too high. The moduli are Voigt's averages, an upper bound. Neighbours are counted within 1.32 times the cation's usual distance to its three nearest anions, and their means are over the cations. The mean bond length averages each kind of bond's median. The formation energy is from the elements' crystals and molecules, with no correction. The electrons' responses are plain r²SCAN's. The spectrum is of independent electrons on a finer mesh, with the empty bands raised by HSE06's shift. Tauc's line is fitted where α is 30,000 to 200,000 per cm, and no gap is given where it ends well below the cells' lowest transitions. The index is at 633 nm, from ε∞ in a finite field, with that spectrum's dispersion.", "check_against_measurements": {"summary": "Against measurements on dense films and bulk glasses of oxides and oxynitrides, this method's mean error, and its root-mean-square error in a change, were: density 1% low and 5% (45 cases); Young's modulus 18% low and 21% (29 cases); index 1% high and 3% (34 cases); dielectric constant κ 3% low and 37% (76 cases); Tauc gap 13% low and 23% (31 cases, and 1 with no value). Over amorphous materials of all sorts, they were 1% high and 2% for 50 bond lengths, and 1% high and 13% for 53 coordination numbers. No formation energy or thermal conductivity was compared.", "properties": {"density": {"bar": "met", "least_change_taken_as_resolved": "12%"}, "Young's modulus": {"bar": "missed, with an error in a change of 21% (23% among films), against a bar of 11% and 64% for predicting no change", "least_change_taken_as_resolved": "26%"}, "refractive index": {"bar": "missed, with an error in a change of 4.1% among films, against a bar of 3.5% and 19% for predicting no change", "least_change_taken_as_resolved": "7%"}, "dielectric constant κ": {"bar": "missed, with an error in a change of 37% (45% among films), against a bar of 15% and 90% for predicting no change", "least_change_taken_as_resolved": "57%"}, "mean bond length": {"bar": "missed, with an error in a change of 2.7% among films, against a bar of 2% and 22% for predicting no change", "least_change_taken_as_resolved": "4%"}, "mean coordination number": {"bar": "missed, with an error in a change of 13% (15% among films), against a bar of 10% and 69% for predicting no change", "least_change_taken_as_resolved": "17%"}}}, "atoms_in_the_cell": {"Ga": 10, "O": 64, "Sn": 20, "W": 3}, "density_g_per_cm3": 6.404, "youngs_modulus_gpa": 136.296, "mean_coordination": 5.455, "mean_bond_length_angstrom": 2.001, "formation_energy_ev_per_atom": -1.865, "bulk_modulus_gpa": 114.951, "shear_modulus_gpa": 52.325, "failures": [], "structure_from_the_learned_potential": {"cubic_cell_side_angstrom": 10.652, "positions_angstrom": {"Ga": [[10.424, 1.438, 1.016], [6.172, 2.959, 9.909], [6.174, 6.166, 8.995], [0.403, 3.748, 9.876], [1.158, 8.537, 6.278], [9.215, 8.67, 8.178], [2.853, 1.592, 10.628], [2.628, 6.425, 0.555], [1.594, 5.253, 6.53], [6.786, 9.885, 5.872]], "O": [[3.24, 9.329, 7.872], [5.574, 8.32, 5.625], [2.162, 3.344, 10.137], [3.081, 7.633, 3.586], [1.188, 2.581, 4.039], [3.478, 0.92, 3.394], [0.207, 9.472, 7.547], [10.389, 3.649, 1.101], [4.108, 3.346, 3.942], [7.707, 9.727, 4.171], [4.314, 2.243, 9.097], [10.401, 5.098, 6.121], [2.198, 0.741, 9.052], [7.479, 4.854, 5.682], [8.509, 6.966, 4.599], [2.061, 9.923, 5.289], [5.152, 0.18, 6.209], [5.042, 7.624, 8.811], [0.06, 10.512, 10.604], [2.413, 5.275, 4.833], [9.39, 8.185, 10.127], [8.784, 3.764, 7.729], [6.411, 1.448, 0.372], [4.797, 9.508, 2.879], [8.781, 10.47, 8.634], [6.231, 1.35, 3.49], [8.012, 4.224, 2.852], [6.969, 2.049, 8.473], [10.125, 0.014, 4.537], [6.955, 6.833, 10.502], [5.474, 6.034, 4.102], [7.109, 9.513, 0.288], [1.184, 9.686, 2.37], [8.872, 2.826, 4.933], [4.064, 2.452, 1.276], [2.976, 5.899, 9.537], [2.597, 5.02, 2.07], [0.473, 7.784, 4.64], [7.699, 6.179, 7.959], [5.303, 10.279, 8.941], [10.502, 5.182, 3.231], [8.942, 6.293, 1.323], [7.572, 3.936, 0.17], [4.24, 7.422, 0.948], [3.021, 1.615, 6.199], [3.821, 10.562, 0.549], [1.059, 6.946, 1.473], [5.43, 4.545, 9.336], [10.188, 2.127, 9.809], [9.399, 8.708, 1.991], [9.727, 5.201, 9.793], [2.11, 8.292, 10.26], [2.264, 7.116, 6.731], [0.782, 4.712, 8.216], [6.938, 7.758, 2.329], [5.553, 3.108, 6.065], [0.203, 1.667, 7.003], [10.007, 7.107, 7.534], [7.633, 0.924, 5.915], [1.569, 1.706, 1.393], [7.769, 8.623, 6.897], [8.963, 1.332, 2.076], [3.172, 4.312, 6.961], [5.2, 6.026, 6.785]], "Sn": [[2.795, 9.642, 3.393], [9.125, 4.836, 4.54], [9.448, 8.719, 4.004], [3.973, 8.926, 9.996], [4.687, 1.65, 4.91], [3.484, 4.141, 8.895], [8.398, 1.083, 3.949], [7.094, 0.292, 9.5], [0.486, 8.754, 0.739], [2.553, 3.021, 2.627], [1.484, 6.28, 3.361], [3.851, 0.645, 7.792], [5.133, 0.785, 1.877], [0.162, 0.583, 8.654], [1.085, 1.144, 5.357], [5.016, 7.481, 2.827], [7.034, 6.822, 5.981], [4.15, 7.791, 6.999], [4.412, 4.774, 5.308], [7.513, 2.819, 6.559]], "W": [[7.931, 7.965, 0.811], [8.81, 4.534, 1.299], [9.592, 5.367, 7.98]]}}, "structure_relaxed_by_dft": {"cubic_cell_side_angstrom": 10.641, "positions_angstrom": {"Ga": [[10.416, 1.442, 1.017], [6.154, 2.951, 9.917], [6.154, 6.158, 8.965], [0.403, 3.758, 9.862], [1.153, 8.523, 6.275], [9.2, 8.655, 8.168], [2.86, 1.584, 10.615], [2.636, 6.412, 0.551], [1.593, 5.242, 6.527], [6.773, 9.873, 5.867]], "O": [[3.214, 9.324, 7.839], [5.545, 8.313, 5.591], [2.166, 3.358, 10.152], [3.083, 7.633, 3.586], [1.196, 2.595, 4.035], [3.481, 0.927, 3.389], [0.198, 9.478, 7.529], [10.391, 3.64, 1.111], [4.109, 3.349, 3.936], [7.691, 9.718, 4.16], [4.303, 2.233, 9.097], [10.379, 5.094, 6.118], [2.184, 0.744, 9.035], [7.464, 4.842, 5.691], [8.499, 6.961, 4.588], [2.06, 9.91, 5.272], [5.146, 0.183, 6.208], [5.056, 7.645, 8.789], [0.057, 10.503, 10.591], [2.414, 5.274, 4.824], [9.371, 8.171, 10.108], [8.788, 3.739, 7.743], [6.421, 1.436, 0.388], [4.811, 9.508, 2.885], [8.759, 10.462, 8.616], [6.235, 1.361, 3.498], [7.992, 4.208, 2.863], [6.95, 2.045, 8.469], [10.113, 0.018, 4.523], [6.947, 6.807, 10.479], [5.482, 6.031, 4.123], [7.07, 9.483, 0.279], [1.179, 9.662, 2.358], [8.873, 2.817, 4.942], [4.086, 2.461, 1.274], [2.998, 5.915, 9.505], [2.609, 5.025, 2.062], [0.469, 7.771, 4.63], [7.71, 6.166, 7.947], [5.279, 10.276, 8.934], [10.481, 5.18, 3.222], [8.932, 6.282, 1.321], [7.562, 3.926, 0.177], [4.25, 7.42, 0.954], [3.011, 1.617, 6.187], [3.817, 10.548, 0.568], [1.062, 6.941, 1.468], [5.418, 4.536, 9.33], [10.172, 2.131, 9.794], [9.387, 8.693, 1.98], [9.732, 5.21, 9.779], [2.115, 8.296, 10.243], [2.262, 7.097, 6.727], [0.789, 4.696, 8.2], [6.935, 7.738, 2.341], [5.555, 3.103, 6.067], [0.196, 1.675, 6.99], [10.029, 7.107, 7.516], [7.639, 0.914, 5.928], [1.579, 1.693, 1.402], [7.74, 8.596, 6.894], [8.947, 1.348, 2.081], [3.181, 4.3, 6.953], [5.206, 6.021, 6.802]], "Sn": [[2.793, 9.644, 3.378], [9.108, 4.822, 4.539], [9.437, 8.712, 3.991], [3.978, 8.916, 9.996], [4.685, 1.651, 4.907], [3.476, 4.135, 8.889], [8.385, 1.086, 3.952], [7.077, 0.284, 9.493], [0.481, 8.74, 0.721], [2.559, 3.03, 2.613], [1.48, 6.277, 3.354], [3.832, 0.646, 7.78], [5.14, 0.788, 1.88], [0.149, 0.588, 8.64], [1.085, 1.15, 5.347], [5.016, 7.484, 2.841], [7.007, 6.81, 5.942], [4.141, 7.79, 6.986], [4.412, 4.761, 5.312], [7.509, 2.807, 6.569]], "W": [[7.92, 7.94, 0.811], [8.803, 4.516, 1.31], [9.565, 5.37, 7.963]]}}, "run_times": ["melt and quench on the learned potential PET-MAD-S 1.6 (with VASP's single points, to correct its pressure), 6 runs (97 to 102 atoms): 2,967 to 5,906 s each on 16 vCPUs (AMD EPYC).", "r²SCAN+rVV10 relaxation in VASP, 6 runs (97 to 102 atoms): 595 to 5,353 s each on 16 vCPUs (AMD EPYC, Intel Xeon).", "r²SCAN response to a field in VASP, 4 runs (97 to 102 atoms): 1,335 to 3,360 s each on 16 vCPUs (AMD EPYC, Intel Xeon).", "r²SCAN+rVV10 force constants in VASP, 4 runs (97 to 102 atoms): 1,086 to 1,348 s each on 16 vCPUs (AMD EPYC, Intel Xeon).", "r²SCAN+rVV10 elastic constants in VASP, 6 runs (97 to 102 atoms): 2,176 to 3,234 s each on 16 vCPUs (AMD EPYC, Intel Xeon).", "HSE06 levels in VASP, 4 runs (97 to 102 atoms): 240 to 378 s each on 16 vCPUs (AMD EPYC).", "r²SCAN optical spectrum in VASP, 4 runs (97 to 102 atoms): 1,923 to 2,494 s each on 16 vCPUs (AMD EPYC)."]}